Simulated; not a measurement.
{"what": "The passage of one Ca atom through graphene with a single C vacancy.", "series": ["Metals through graphene with a single C vacancy (the metal changes)", "Ca through openings in graphene (the opening changes)"], "method": "Plane-wave PAW DFT in our DFT code, with a smooth cutoff about 390 eV, Gaussian smearing of 0.05 eV, a dipole correction and a search for lower electronic states at each minimum and top. Structures, and every value that names no other method, are from r²SCAN+rVV10 on a shifted 2×2 k-mesh, at its own lattice constant. The values of HSE06+rVV10, rev-vdW-DF2, RPBE are single points at those structures, and not their own minima or saddles. HSE06's rVV10 has our DFT code's own fitted damping. RPBE has no dispersion. Each value under energies includes the change that r²SCAN+rVV10 gave on a shifted 4×4 k-mesh. The periodic cell is neutral, with one guest, and the sheet free-standing, with no substrate, metal film or field. Energies are static, with no zero-point or thermal terms, and with collinear spin and no spin–orbit coupling.", "search": "The learned potential PET-MAD-S 1.6 proposed the structures: it dropped the atom on up to ten spots of each face (or of one, where they're alike) and put it at 16 random places in the sheet, all within 2.3 Å of the defect's middle, and relaxed 13 ways through, of which 1 had its minima relaxed in DFT. The minima and tops given here were then relaxed in r²SCAN+rVV10, with every atom free and the cell fixed, the tops by a climbing elastic band. The atom was also dropped into the widest channel in r²SCAN+rVV10 itself. The path is the lowest over all those hops, which may be joined through copies by symmetry. Hops that looked far lower than the highest weren't climbed. No path was tried on which the atom stays behind in place of one of the sheet's, so a lower route may exist.", "lab_check": "The barriers are unchecked, as we found no measured one for a metal's passage through a known opening. Against related measurements, mostly on supported sheets or bulk crystals, r²SCAN+rVV10 missed two of our marks. Taking a top under the free atom's energy plus 0.3 eV as passable, it gave 4 of 5 reported outcomes (3 of them inferred with DFT's help), but not the only one that was blocked, Au at bilayer silica. For K on graphene it gave a binding 46% (0.46 eV) stronger, and a height just over 7% lower, than those on graphite, against marks of 25% and 7%. It met our marks on 6 bond lengths in graphene's holes (1.2% off on average; 4 are EXAFS fits of N-doped carbon powders) and on adatoms' sites and magnetism (5 of 6 right, but not Co's site).", "known_errors": "The search can miss a lower path or minimum. A second one, with other random starts and twice the effort, moved 5 of 58 random cases' barriers by over 0.1 eV: one down by 0.4 eV (53%), and four up by 8 to 14%. Another learned potential led DFT to a barrier over 0.1 eV lower in 2 of 27 (by 4 to 5%), and to such a deeper minimum in 1 of 28 (by 7% of its binding). Cells about twice as large moved 10 barriers by 0.05 eV on average (1.5% of their mean, but 45% of the smallest), and their binding energies by up to 7%, though the cases that depend most on the k-mesh weren't among them. In 4 cases VASP, on the same structures, differed by up to 0.02 eV in the barrier (at most 8%) and up to 0.13 eV in the binding energy (29% of that one).", "definitions": "A minimum counts if the guest has pulled none of the sheet's atoms from its place and lies within 3.1 Å of the defect's axis, or else only where no other was found. A landing is the lowest such one that an atom dropped from that side relaxed into, which can lie within the sheet, or at which the proposed paths stopped at over 0.5 Å from the middle on that side, if the way from there has the same top. A barrier is the path's top over that landing, so it leaves out the energy to get away again afterwards. The binding energy is the free atom's and the empty sheet's, less that of the deepest minimum that counts, which needn't lie on the path. A height is over the sheet's middle plane, as that lies about the atom. The solid metal is fcc Ca.", "empty_sheet": {"cell": "C71", "unstrained_lattice_constant_A": 2.455, "faces_are_alike": true, "widest_straight_channel_radius_to_the_nuclei_A": 1.4, "buckling_A": 0.01, "cell_moment_muB": {"r²SCAN+rVV10": 2.0, "HSE06+rVV10": 2.0, "rev-vdW-DF2": 1.86, "RPBE": 1.96}, "work_function_of_the_upper_face_eV": 4.51, "about": "This is the lowest form that was found from starts near the plain cut. One whose atoms have hopped to other sites could be lower.", "largest_move_as_the_opening_relaxed_A": 0.2}, "free_atom_moment_muB": {"r²SCAN+rVV10": 0.0, "HSE06+rVV10": 0.0, "rev-vdW-DF2": 0.0, "RPBE": 0.0}, "energies": {"barrier_from_above_eV": {"r²SCAN+rVV10": 5.94, "HSE06+rVV10": 6.31, "rev-vdW-DF2": 5.8, "RPBE": 5.9}, "binding_energy_eV": {"r²SCAN+rVV10": 3.66, "HSE06+rVV10": 3.52, "rev-vdW-DF2": 3.58, "RPBE": 3.15}, "top_over_the_free_atom_eV": {"r²SCAN+rVV10": 2.28, "HSE06+rVV10": 2.79, "rev-vdW-DF2": 2.21, "RPBE": 2.76}, "deepest_minimum_over_the_solid_metal_eV": {"r²SCAN+rVV10": -1.42}, "top_over_the_solid_metal_eV": {"r²SCAN+rVV10": 4.52}, "deepest_minimum_over_an_adatom_on_the_perfect_sheet_eV": {"r²SCAN+rVV10": -2.47, "HSE06+rVV10": -2.62, "rev-vdW-DF2": -2.67, "RPBE": -2.79}, "top_over_an_adatom_on_the_perfect_sheet_eV": {"r²SCAN+rVV10": 3.48, "HSE06+rVV10": 3.69, "rev-vdW-DF2": 3.13, "RPBE": 3.11}}, "agreement": {"barrier_from_above": "The 4 functionals span 0.51 eV (9% of r²SCAN+rVV10's value), and agree on the sign.", "binding_energy": "The 4 functionals span 0.51 eV (14% of r²SCAN+rVV10's value), and agree on the sign.", "top_over_the_free_atom": "The 4 functionals span 0.58 eV (25% of r²SCAN+rVV10's value), and agree on the sign."}, "rates": {"about": "log₁₀ of the passages a second of an atom at the upper landing, by Arrhenius's law with an assumed, and not calculated, attempt frequency of 10¹³ per second. It leaves out getting away on the far side, and the atom's leaving by easier ways.", "at_100_C": {"r²SCAN+rVV10": -67.2, "HSE06+rVV10": -72.2, "rev-vdW-DF2": -65.3, "RPBE": -66.7, "spread_in_decades": 6.9}, "at_400_C": {"r²SCAN+rVV10": -31.5, "HSE06+rVV10": -34.2, "rev-vdW-DF2": -30.4, "RPBE": -31.2, "spread_in_decades": 3.8}}, "landing_from_above": {"height_A": 2.0, "nearest_neighbours_A": {"C": [2.27, 2.41, 2.42]}, "guest_hirshfeld_moment_muB": 0.0, "guest_bader_charge_e": 1.44, "largest_move_of_a_sheet_atom_A": 0.83, "cell_moment_muB": {"r²SCAN+rVV10": 0.0, "HSE06+rVV10": 0.0, "rev-vdW-DF2": 0.0, "RPBE": 0.0}, "work_function_of_the_upper_face_eV": 2.95}, "top_of_the_path": {"height_A": -0.18, "nearest_neighbours_A": {"C": [2.01, 2.02, 2.05, 2.4, 2.4, 2.52, 2.6, 2.61]}, "guest_hirshfeld_moment_muB": 0.01, "guest_bader_charge_e": 1.33, "largest_move_of_a_sheet_atom_A": 1.2, "cell_moment_muB": {"r²SCAN+rVV10": 0.0, "HSE06+rVV10": 0.0, "rev-vdW-DF2": 0.0, "RPBE": 0.0}, "work_function_of_the_upper_face_eV": 4.33, "energy_of_bending_the_sheet_alone_eV": 4.72}, "path": {"about": "From above to below, in r²SCAN+rVV10, without the finer mesh. Energies count from the landing from above, and the images' include the smearing's entropy.", "steps": [{"minimum_eV": 0.0, "height_A": 2.0, "nearest_neighbours_A": {"C": [2.27, 2.41, 2.42]}}, {"hop": "not climbed, as it looked far lower than the highest"}, {"minimum_eV": 0.01, "height_A": 2.0, "nearest_neighbours_A": {"C": [2.27, 2.41, 2.41]}}, {"hop": "climbed", "top_eV": 5.94, "images_height_A": [2.0, 1.97, 2.0, 1.83, -0.18, -1.87, -1.95, -1.92, -2.0], "images_eV": [0.01, 0.08, 0.0, 0.5, 5.98, 0.5, 0.13, 0.18, 0.0], "images_cell_moment_muB": [0, 0, 0, 0, 0, 0, 0, 0, 0], "its_dips_relaxed": [{"minimum_eV": 0.0, "height_A": 2.0, "nearest_neighbours_A": {"C": [2.27, 2.41, 2.42]}}, {"minimum_eV": 0.01, "height_A": -2.0, "nearest_neighbours_A": {"C": [2.27, 2.4, 2.42]}}]}, {"minimum_eV": 0.01, "height_A": -2.0, "nearest_neighbours_A": {"C": [2.27, 2.41, 2.41]}}, {"hop": "not climbed, as it looked far lower than the highest"}, {"minimum_eV": 0.0, "height_A": -2.0, "nearest_neighbours_A": {"C": [2.27, 2.41, 2.42]}}], "crosses_this_far_from_the_axis_A": 0.3}, "structures": {"about": "Cartesian positions in Å, from r²SCAN+rVV10, of the guest and of 24 of the sheet's atoms about its way.", "cell": [[14.728, 0.0, 0.0], [-7.364, 12.755, 0.0], [0.0, 0.0, 14.0]], "empty": ["C 1.19 -0.51 0.00", "C -1.14 1.99 0.00", "C 0.15 1.29 0.00", "C -1.18 3.46 0.00", "C 1.15 -1.98 0.00", "C 2.40 -2.75 0.00", "C 2.46 0.05 0.00", "C 3.68 -0.68 0.00", "C 1.28 2.10 0.00", "C 2.53 1.46 0.00", "C 0.02 4.21 0.00", "C 1.25 3.53 0.00", "C 3.66 -2.09 0.00", "C 3.73 2.15 0.00", "C -3.73 -0.74 0.00", "C -3.72 -2.15 0.00", "C -2.50 -2.86 0.00", "C -2.50 -0.04 0.00", "C -1.37 -0.79 0.00", "C -3.65 2.10 0.00", "C -2.43 1.38 0.00", "C 0.00 -4.21 0.00", "C -1.28 -2.15 0.00", "C -0.02 -2.79 0.00"], "landing_from_above": ["Ca 0.24 0.15 2.10", "C 1.15 -0.43 -0.06", "C -1.13 1.94 0.08", "C 0.20 1.22 -0.06", "C -1.17 3.42 0.01", "C 1.11 -1.95 0.08", "C 2.38 -2.73 0.01", "C 2.47 0.08 -0.17", "C 3.68 -0.67 -0.14", "C 1.30 2.10 -0.17", "C 2.55 1.47 -0.22", "C 0.02 4.20 -0.08", "C 1.26 3.52 -0.14", "C 3.64 -2.08 -0.08", "C 3.76 2.17 -0.21", "C -3.73 -0.75 0.18", "C -3.74 -2.16 0.13", "C -2.51 -2.86 0.18", "C -2.51 -0.08 0.44", "C -1.38 -0.80 0.82", "C -3.64 2.09 0.14", "C -2.42 1.34 0.26", "C -0.01 -4.20 0.14", "C -1.33 -2.14 0.44", "C -0.05 -2.77 0.26"], "top_of_the_path": ["Ca -0.11 0.26 -0.29", "C 1.53 -0.80 -0.94", "C -1.23 2.18 0.58", "C 0.01 1.69 1.12", "C -1.24 3.59 0.41", "C 1.32 -2.16 -0.73", "C 2.48 -2.87 -0.31", "C 2.48 -0.03 -0.23", "C 3.71 -0.72 -0.06", "C 1.24 2.19 0.59", "C 2.42 1.41 0.19", "C 0.00 4.29 0.42", "C 1.25 3.59 0.41", "C 3.69 -2.14 -0.13", "C 3.66 2.12 0.15", "C -3.72 -0.72 -0.15", "C -3.70 -2.15 -0.19", "C -2.49 -2.88 -0.36", "C -2.49 -0.03 -0.34", "C -1.59 -0.84 -1.08", "C -3.65 2.11 0.11", "C -2.41 1.41 0.13", "C 0.00 -4.24 -0.44", "C -1.32 -2.19 -0.79", "C 0.00 -2.85 -0.78"]}, "run_times": ["relaxation with r²SCAN+rVV10 in our DFT code (2 atoms): 4 s on 8 vCPUs (AMD EPYC).", "starting structures, relaxed by the learned potential PET-MAD-S 1.6 (71 atoms): 60 s on 4 vCPUs (AMD EPYC).", "r²SCAN+rVV10 relaxations in our DFT code, with searches for lower electronic states, 21 runs (71 to 72 atoms): 144 to 538 s each on 16 vCPUs (AMD EPYC).", "a search for resting places and paths, by the learned potential PET-MAD-S 1.6 (72 atoms): 713 s on 8 vCPUs (Intel Xeon).", "r²SCAN+rVV10 climbing elastic band in our DFT code, with a search for lower electronic states at its top (72 atoms): 469 s on 16 vCPUs (AMD EPYC).", "single points in our DFT code, with searches for lower electronic states, by r²SCAN+rVV10, rev-vdW-DF2, RPBE, 4 runs (1 to 72 atoms): 96 to 680 s each on 16 vCPUs (AMD EPYC, Intel Xeon).", "HSE06+rVV10 single point in our DFT code, started from r²SCAN+rVV10's, with searches for lower electronic states, 4 runs (1 to 72 atoms): 13 to 27 s each on one H200.", "single points in our DFT code, with searches for lower electronic states, by r²SCAN+rVV10 (71 atoms): 123 s on 16 vCPUs (AMD EPYC).", "r²SCAN+rVV10 relaxation of the solid metal in our DFT code (1 atoms): 36 s on 8 vCPUs (AMD EPYC)."]}